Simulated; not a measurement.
{"title": "Diffusion of Ag through hexagonal MoC, by C vacancies", "series": ["Ag in conducting carbides, on a non-metal's site", "Guests in hexagonal MoC, on the C site"], "method": "Plane-wave PAW DFT in our DFT code, in a neutral periodic cell of the ideal crystal, of fixed size, at 0 K, with no zero-point energy or spin–orbit coupling. The learned potential PET-OMat-S 1.0 proposed starting structures, and gives none of the values. r²SCAN relaxed them with quicker settings: a 2×2×2 k-mesh, a smearing of 0.2 eV, coarser grids, larger cores for a host's late metals, and plane waves that fade out around 390 eV. r²SCAN's energies are single points at those structures, on a 6×6×6 mesh (interpolated from a coarser one) with that cutoff at 450 eV and a search for lower electronic and magnetic states, and are extrapolated from a smearing of 0.1 eV to none. PBEsol, RPBE and optB86b-vdW gave single points on the coarse mesh, with spin only where r²SCAN has moments and with those structures stretched to each one's own lattice, and take r²SCAN's correction for the mesh. HSE06 did likewise at r²SCAN's lattice, for r²SCAN's lowest form and highest saddle alone, though a hybrid on so coarse a mesh is unreliable in a conductor.", "search": "The potential found 15 forms and tried 84 paths between them. r²SCAN then made 17 relaxations, screened the saddles that could matter by single points, and made 6 climbing-image elastic bands, from bent starts. No saddle's vibrations were calculated. The search allows one vacancy, within 5.1 Å of the guest, and at most one host atom on a wrong site, so it leaves out clusters of vacancies. This is diffusion through the perfect lattice, while in a real film grain boundaries are often much faster.", "definitions": "The migration barrier is the highest saddle of the lowest path found on which the guest can travel without end, over the defect's lowest form. The pair has to travel as a whole, so the vacancy must also get round the guest, or leave it and come back. A binding energy is positive where the two attract. The activation energies are the highest saddle over the lone guest on its site, with and without the cost of making the vacancy, and hold at low temperature while few guests are paired. But where a vacancy costs less than the binding energy, most guests on these sites are paired in equilibrium, so the one with equilibrium vacancies counts from the pair, and equals the migration barrier. Clusters aren't allowed for. A guest that prefers another sort of site has to pay that difference too. A removed host atom goes to a reservoir at either of two limits. Each is where the host meets that pure element (body-centred cubic Mo; diamond) or, if that comes first, where the other element's vacancies cost nothing. Each method has its own limits, which are named as in r²SCAN. These are outer bounds, which ignore antisites, the host's other compounds and any that the guest would form. A relaxation volume is by how much the defect would swell the crystal at a fixed shape (which the bulk modulus also assumes), and directions are on the conventional cell's three axes.", "known_errors": "Against measurements, the main method's activation energies with equilibrium vacancies, taken at a pure element's chemical potential or midway between the two and not at these records' narrower limits, were 51% off on average (2.25 eV, and at worst 101% too high, for Mo in MoSi₂) for 10 cases in TiC, ZrC, NbC, NiAl, MoSi₂, TiSi₂, CoSi₂ and TiN, and 9 were too high. That misses our mark for the values. The other functionals erred alike. The cell's size and the search's limits explain a part. The rest, which wasn't tested, is probably that real samples are off stoichiometry, and diffuse by clusters of defects or along boundaries. So diffusion in a real film may be many decades faster. The barrier wasn't checked apart from the other terms. In tests, a final mesh 1.6 times as dense moved 9 barriers by 0.01 eV on average (0.4% of their size, and 0.03 eV at most), and 21 vacancies' formation energies by 0.03 eV on average (1.4% of their size, and 0.13 eV at most). Cells of twice the size moved 14 barriers by 0.09 eV on average (3.0% of their size, and 0.39 eV at most), and 12 vacancies' formation energies by 0.07 eV on average (2.3% of their size, and 0.29 eV at most). VASP in our DFT code's place moved 7 barriers by 0.01 eV on average (0.3% of their size, and 0.02 eV at most), and 4 vacancies' formation energies by 0.01 eV on average (0.3% of their size, and 0.02 eV at most). The search can miss a lower path or form. Of 53 routes that a test searched again, twice as hard and with other potentials, 4 ended with a saddle or a resting form over 0.1 eV lower, and 2 with one that much higher, by up to 23% of the barrier. Binding energies are less sure in proportion. The denser mesh moved 7 of them by 0.03 eV on average (9% of their size, and 0.06 eV at most), and the larger cells moved 10 by 0.04 eV (10%, and 0.14 eV at most).", "doubts": ["Some of these results are doubtful; see the notes after them."], "host": {"name": "hexagonal MoC", "structure": "WC type", "space_group": "P-6m2 (187)", "r²SCAN lattice constants, Å": [2.912, 2.912, 2.817], "r²SCAN bulk modulus, GPa": 365, "supercell": "128 sites, at least 11.27 Å from their images", "formation energy, eV per atom": {"r²SCAN": -0.21, "PBEsol": -0.23, "RPBE": -0.18, "optB86b-vdW": -0.23}, "r²SCAN mean Bader charges, e": {"Mo": 1.34, "C": -1.34}, "r²SCAN chemical potentials, in eV from the pure elements'": {"Mo-rich": {"Mo": 0.0, "C": -0.43}, "C-rich": {"Mo": -0.43, "C": 0.0}}}, "values": {"migration barrier, eV": {"r²SCAN": 2.94, "PBEsol": 2.77, "RPBE": 2.64, "optB86b-vdW": 2.77, "HSE06": 3.12}, "vacancy's formation energy, eV": {"against pure C": {"r²SCAN": 2.1, "PBEsol": 2.12, "RPBE": 1.87, "optB86b-vdW": 2.12}, "Mo-rich": {"r²SCAN": 1.68, "PBEsol": 1.67, "RPBE": 1.5, "optB86b-vdW": 1.67}, "C-rich": {"r²SCAN": 2.1, "PBEsol": 2.12, "RPBE": 1.87, "optB86b-vdW": 2.12}}, "activation energy with equilibrium vacancies, eV": {"Mo-rich": {"r²SCAN": 3.88, "PBEsol": 3.76, "RPBE": 3.47, "optB86b-vdW": 3.74}, "C-rich": {"r²SCAN": 4.31, "PBEsol": 4.21, "RPBE": 3.83, "optB86b-vdW": 4.19}}, "binding energy of the lowest pair, eV": {"r²SCAN": 0.74, "PBEsol": 0.68, "RPBE": 0.68, "optB86b-vdW": 0.7}, "activation energy at a fixed concentration of vacancies, eV": {"r²SCAN": 2.21, "PBEsol": 2.09, "RPBE": 1.96, "optB86b-vdW": 2.07}, "r²SCAN binding energy of a pair 5.04 Å apart, partly with the quicker settings, eV": 0.03, "the path's highest hop that moves the guest": {"in which": "the guest moves 2.67 Å", "its top over the lowest pair, eV": {"r²SCAN": 1.59, "PBEsol": 1.57, "RPBE": 1.46, "optB86b-vdW": 1.58}}, "directions": "That barrier is for travel within the (0 0 1) plane or any equivalent. A vacancy that goes further than 5.1 Å from the guest wasn't tried, and might open more directions at that barrier.", "migration barrier in all three dimensions (an upper bound), eV": {"r²SCAN": 4.45, "PBEsol": 4.54, "RPBE": 4.11, "optB86b-vdW": 4.42}, "agreement": "r²SCAN, PBEsol, RPBE and optB86b-vdW put the migration barrier from 2.64 to 2.94 eV, a spread of 10% of r²SCAN's value."}, "rates": {"about": "Each is log₁₀ of a rate in s⁻¹, as ν exp(−E/kT) with that functional's energy. ν is 11 THz, the frequency in a sine-shaped well of the limiting hop's r²SCAN height, length and mass. That leaves out the entropy and the number of equivalent hops, which can add two or more decades, and an error of 0.1 eV is 0.75 decades at 400 °C.", "one pair's passages over the highest saddle": {"100 °C": {"r²SCAN": -26.7, "PBEsol": -24.3, "RPBE": -22.7, "optB86b-vdW": -24.4}, "400 °C": {"r²SCAN": -9.0, "PBEsol": -7.7, "RPBE": -6.8, "optB86b-vdW": -7.7}, "800 °C": {"r²SCAN": -0.8, "PBEsol": 0.0, "RPBE": 0.6, "optB86b-vdW": 0.0}}}, "the lowest form, in r²SCAN": {"form": "The guest is on a site of C, 0.66 Å from its centre. Empty or shared sites: Mo (1.5 Å from the guest), C (3.5 Å from the guest). An atom of Mo (2.4 Å from the guest) lies off the sites, 2.11 Å from an atom of C.", "guest's nearest atoms' distances, Å": {"Mo": [2.39, 2.4, 2.44, 2.45, 2.7, 2.76], "C": [2.45, 2.53, 2.66, 2.91, 3.07]}, "guest's Bader charge, e": -0.32, "guest's Bader volume, Å³": 14.2, "guest's moment, μB": 0.0, "relaxation volume, Å³": 12.8, "atoms around the guest (x y z from it, Å)": "Mo 0.10 -1.34 1.98; Mo -1.53 1.50 -1.08; Mo 0.46 -1.82 -1.55; Mo 1.65 1.46 -1.07; C 0.09 0.54 -2.39; C -1.36 -2.07 0.48; C 1.58 -2.09 0.46; Mo -1.40 1.35 1.87; Mo 1.55 1.33 1.86; C -2.83 0.52 0.43; C 3.00 0.51 0.44; Mo -2.80 -1.18 -0.97; C 0.07 0.48 3.22; C -1.38 3.02 0.44; Mo 3.02 -1.17 -0.92; C 1.54 3.01 0.42; C -1.44 -2.03 -2.45"}, "the highest saddle, in r²SCAN": {"on a hop in which": "an atom of C moves 2.95 Å", "that atom's nearest atoms' distances, Å": {"Ag": [2.06], "Mo": [2.08, 2.08, 2.3, 2.31, 2.4, 2.4]}, "guest's nearest atoms' distances, Å": {"C": [2.06], "Mo": [2.33, 2.34, 2.45, 2.46, 2.48, 2.49]}, "guest's Bader charge, e": -0.25, "guest's Bader volume, Å³": 12.8, "guest's moment, μB": 0.0, "relaxation volume, Å³": 16.0, "atoms around the guest (x y z from it, Å)": "C 1.84 -0.92 0.02; Mo -1.50 0.96 -1.50; Mo -1.49 0.95 1.54; Mo 0.26 -1.95 -1.47; Mo 0.25 -1.92 1.51; Mo 1.83 0.85 -1.45; Mo 1.80 0.85 1.50; C 0.19 -0.03 -2.77; C -2.81 0.01 0.02; C 0.18 -0.03 2.81; C -1.22 -2.59 0.02; C -1.34 2.55 0.02; C 1.68 2.46 0.02"}, "path": {"about": "Energies here are r²SCAN's with the quicker settings, over form A, which is the lowest with the final ones. These hops can be repeated without end, and each round advances the guest by 2.52 Å along [1 -1 0] on average.", "forms": {"A": {"energy, eV": 0.0, "form": "The guest is on a site of C, 0.66 Å from its centre. Empty or shared sites: Mo (1.5 Å from the guest), C (3.5 Å from the guest). An atom of Mo (2.4 Å from the guest) lies off the sites, 2.11 Å from an atom of C."}, "B": {"energy, eV": 0.42, "form": "The guest is on a site of C, 0.12 Å from its centre. Empty site: C (2.8 Å from the guest)."}, "C": {"energy, eV": 1.78, "form": "The guest is on a site of C, 0.32 Å from its centre. Empty or shared sites: C (2.6 Å from the guest), C (2.6 Å from the guest). An atom of C (3.1 Å from the guest) lies off the sites, 1.53 Å from an atom of C."}}, "hops": [{"from": "B", "to": "C", "in which": "an atom of C moves 1.67 Å", "top, eV": 2.27}, {"from": "C", "to": "B", "in which": "an atom of C moves 1.67 Å", "top, eV": 2.27}, {"from": "B", "to": "B", "in which": "an atom of C moves 2.95 Å", "top, eV": 2.92}, {"from": "B", "to": "B", "in which": "the guest moves 2.67 Å", "top, eV": 1.53}]}, "notes_on_the_results": {"doubts": ["A host atom's hop limits the path, and atoms can take wrong sites well under its top. Cycles with two host atoms on wrong sites weren't tried, so the barrier is an upper bound.", "The host's atoms are arranged otherwise in the lowest pair than round the lone vacancy. The other methods take r²SCAN's choice for each, which may itself make their binding energies differ."]}, "run_times": ["r²SCAN relaxation of the perfect supercell, in our DFT code (128 atoms): 54 s on 16 vCPUs (AMD EPYC).", "r²SCAN single points at the full cutoff, on the fine mesh with a search for lower electronic states, and on the coarse mesh, in our DFT code, 2 runs (127 to 128 atoms): 450 to 509 s each on 16 vCPUs (AMD EPYC).", "single points in PBEsol, RPBE, optB86b-vdW, in our DFT code, 2 runs (127 to 128 atoms): 96 to 125 s each on 8 vCPUs (AMD EPYC).", "relaxations of a reference crystal or molecule in each functional, in our DFT code, 8 runs (1 to 8 atoms): 5 to 16 s each on 8 vCPUs (AMD EPYC, Intel Xeon).", "a search for forms and paths with the learned potential PET-OMat-S 1.0, which only proposes structures (127 atoms): 1,276 s on 8 vCPUs (AMD EPYC).", "a stretch of the search for the lowest path, which is many r²SCAN relaxations and elastic bands, in our DFT code (127 atoms): 153 s on one H100.", "r²SCAN single points at the full cutoff, on the fine mesh with a search for lower electronic states, and on the coarse mesh, in our DFT code, 5 runs (127 to 128 atoms): 32 to 76 s each on one H100.", "single points in PBEsol, RPBE, optB86b-vdW, in our DFT code, 2 runs (127 to 128 atoms): 11 to 24 s each on one H100.", "single points in HSE06, in our DFT code (127 atoms): 47 s on one H100.", "a search for single sites' forms with the learned potential PET-OMat-S 1.0, which only proposes structures, 2 runs (127 to 128 atoms): 71 to 516 s each on 4 vCPUs (AMD EPYC).", "r²SCAN relaxations of one site, in our DFT code, 2 runs (127 to 128 atoms): 56 to 192 s each on 8 vCPUs (AMD EPYC, Intel Xeon)."]}